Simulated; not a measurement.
{"fragment": "SiH4", "formula": "SiH4", "covered_by": "PF3*, 3 in the cell, or 2.6 a nm²", "face": "NiSi(111)", "about": "Part of a network of reactions for the thermal atomic layer deposition of NiSi on itself. The slab was cut from the crystal at rev-vdW-DF2's lattice (a = 5.156, b = 3.364, c = 5.600 Å), and is 8.2 Å thick, with its lowest 57% of atoms held and Ni and Si outermost. In rev-vdW-DF2 it had the lowest surface energy, by only 1 to 3%, of 39 endings of 9 low-index faces that aren't polar, each in its smallest cell, at chemical potentials midway between those of the film's equilibria with its two neighbouring solids. In rev-vdW-DF2's tests of this slab with Cl, CO and an adatom, a finer k-mesh than the energies' moved an energy of adsorption by up to 0.01 eV (0.8%), a wider cell (where the site was the same) by 0.009 eV (0.7%), and more held layers by 0.03 eV (2.3%), where the percentages are of those energies' mean size.", "method": "Plane-wave PAW DFT in our DFT code. rev-vdW-DF2 made the structures and vibrations, from starts that learned potentials proposed, and r²SCAN+rVV10, optB88-vdW and RPBE are single points on those structures. optB88-vdW is close kin to rev-vdW-DF2, so their agreement shows little. RPBE has no dispersion, so it binds large fragments too weakly, to the slab and to each other. A star marks what is adsorbed. Energies are electronic, with no zero-point energy unless they say so. PET-MAD ran with D3 dispersion. The slab is Ni42Si48, with its lowest 51 atoms held, in a cell of 1.16 nm² by 25 Å, with a dipole correction. Its k-mesh is 2×2 shifted for structures and 3×3 shifted for energies, which are extrapolated from a Gaussian smearing of 0.2 eV. Each energy had a search for lower electronic states. rev-vdW-DF2's also tested for a magnet, and the other methods have spin only where it found one. In a bond or a structure the slab's atoms are marked (s) and the layer's (l), and z is from the slab's highest atom under the layer alone. Atoms count as bonded within 1.22 times the sum of their covalent radii plus 0.1 Å, and hollows of different stacking aren't told apart. Wavenumbers are with the slab held still, so by the reduced mass the stretch of a bond to one of its atoms is too low, by up to about half where that atom is much the lighter. The layer is held still too, so the stretch of a heavy atom's bond to one of its light atoms can be several times too low. The layer's copies are spectators, and whatever the equation names is added to them. Every structure has that same count, which stay whole on the slab but are arranged anew, and its energy is taken against the layer alone, as its own search arranged it, which needn't be the lowest way. What is added can squeeze the spectators into the rest of a small cell, which can cost more than on a wide face at this coverage. Only a metal atom that is added, bare or in a complex, may bond to spectators, and not if one of its ligands is their like. Any other bond to one counts as another species, and so as another step. Whether such a layer would form, or last at a process's temperature, isn't tested here.", "the_layer_alone_in_rev-vdW-DF2": {"copies_by_their_bonds": {"P to 1 Ni": 3}}, "known_errors": ["Against 9 binding energies of H, O and small molecules on Ru, Rh and Ir, derived from measurements, the mean absolute error was 0.33 eV (29% of the mean size) in rev-vdW-DF2, 0.49 (43%) in r²SCAN+rVV10, 0.33 (29%) in optB88-vdW and 0.29 (25%) in RPBE. In rev-vdW-DF2, all of them were too strong. RPBE's error is mostly that of NH₃ and two alkanes, which it binds too weakly or not at all. In rev-vdW-DF2, 7 differences between them of over 0.2 eV (0.61 on average) were 25% off, and 100% had the right sign. So rev-vdW-DF2 missed our pass mark (0.2 eV and 25%, with differences under 50% off and 85% right in sign). Trends between faces are barely tested. No measured case had a halogen, a precursor or a large ligand, or was on Mo or a compound.", "That check is of clean faces. Among spectators only two values were checked, water's binding among O on Ru and CO's barrier to burning among O on Rh (with 0.44 of a layer, against the measured 0.5), and the mean absolute error was 0.18 eV (20% of the mean size) in rev-vdW-DF2, 0.33 (37%) in r²SCAN+rVV10, 0.18 (21%) in optB88-vdW and 0.27 (30%) in RPBE. These are too few for a pass.", "A lower arrangement may exist. A fragment that is no step's reactant has seldom had such a start.", "Of 161 random states and tops on covered faces, a search twice as long from another seed found one lower by over 0.1 eV for 29 (18%), by 1.12 eV at most, and only a higher one for 25. It found one for 1 of the 2 that had none.", "In 14 random cases with no spin in the narrower cells, VASP's r²SCAN+rVV10 gave the saddles' heights over their two ends within 0.008 eV of this program's on average (1.0% of their mean size), and 0.04 eV at worst."], "search": "The learned potential PET-MAD relaxed 56 starts, and then 32 changes to the lowest. The starts brought the free molecule down onto the layer or into a hole in it, or took its poses from the clean face, so a lower form may lie behind a barrier. Another learned potential relaxed the lowest again. DFT relaxed 5 of the proposed structures.", "reaction": "SiH4(g) → SiH4*", "its_energy_eV": {"covered": {"rev-vdW-DF2": -0.3, "r²SCAN+rVV10": -0.33, "optB88-vdW": -0.38, "RPBE": 0.31, "range": "0.69 eV, 209% of their mean size (0.08 eV without RPBE)", "signs": "differ, but only by RPBE's"}, "clean": {"rev-vdW-DF2": -0.27, "r²SCAN+rVV10": -0.28, "optB88-vdW": -0.31, "RPBE": 0.13}}, "rise_from_the_clean_face_eV": {"rev-vdW-DF2": -0.03, "r²SCAN+rVV10": -0.05, "optB88-vdW": -0.07, "RPBE": 0.18, "range": "0.25 eV, of values near zero (0.04 eV without RPBE)", "signs": "differ, but only by RPBE's"}, "in_rev-vdW-DF2": {"bonded": "no bond to the slab", "bonded_on_the_clean_face": "no bond to the slab", "bonds_to_the_slab_Å": "none, and the nearest contact is 2.54 Å", "own_bonds_Å": {"Si1–H2": 1.49, "Si1–H3": 1.51, "Si1–H4": 1.49, "Si1–H5": 1.49}, "bader_charge_e": 0.03, "bader_charges_e": {"Si1": 2.61, "H2": -0.63, "H3": -0.65, "H4": -0.65, "H5": -0.64}, "work_function_eV": {"the_layer_alone": 5.04, "with_it": 4.89}, "wavenumbers_cm-1": "67 68 82 154 180 245 845 869 875 924 937 2046 2167 2184 2191", "to_the_nearest_spectators_Å": ["Si1–F(l) 3.16", "Si1–F(l) 3.27", "Si1–P(l) 4.41"], "structure_Å": "Si1 0.00 0.00 3.07; H2 -0.70 -0.35 4.34; H3 -0.57 -0.83 1.95; H4 1.45 -0.30 3.18; H5 -0.19 1.44 2.72; F(l) -3.08 0.64 2.87; F(l) 0.40 -3.25 3.02; P(l) 3.25 2.81 2.06"}, "run_times": ["a search for a fragment's layers with the learned potential PET-MAD (126 atoms): 3,081 s on 16 vCPUs (AMD EPYC).", "anneals by molecular dynamics, and relaxations with a learned potential, and not DFT (102 atoms): 28 s on one shared H100.", "relaxations with a learned potential, and not DFT, 2 runs (102 to 107 atoms): 2 s each on one shared H100.", "rev-vdW-DF2 relaxation of a slab in our DFT code, 9 runs (102 to 107 atoms): 90 to 216 s each on 16 vCPUs (AMD EPYC, Intel Xeon).", "rev-vdW-DF2 single point on a slab in our DFT code, with a search for lower electronic states, 3 runs (102 to 107 atoms): 101 to 438 s each on 16 vCPUs (AMD EPYC, Intel Xeon).", "a search for a fragment's poses with the learned potential PET-MAD (95 atoms): 354 s on 16 vCPUs (AMD EPYC).", "a search for a fragment's poses among spectators with the learned potential PET-MAD (107 atoms): 520 s on 16 vCPUs (AMD EPYC).", "r²SCAN+rVV10 single point on a slab in our DFT code, with a search for lower electronic states, 2 runs (102 to 107 atoms): 199 to 225 s each on 16 vCPUs (AMD EPYC).", "optB88-vdW single point on a slab in our DFT code, with a search for lower electronic states, 2 runs (102 to 107 atoms): 53 to 63 s each on 16 vCPUs (AMD EPYC).", "RPBE single point on a slab in our DFT code, with a search for lower electronic states, 2 runs (102 to 107 atoms): 38 to 51 s each on 16 vCPUs (AMD EPYC).", "rev-vdW-DF2 force constants of an adsorbate by finite differences in our DFT code (107 atoms): 871 s on 16 vCPUs (Intel Xeon)."]}